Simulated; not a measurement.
{"formula": "Cu2ZnSnS4", "space_group": "I-42m", "property": "point defect", "of": {"defect": "Sn on Zn's site"}, "method": {"name": "r²SCAN supercell at one k-point, searched from several starting structures in PBEsol, corrected for its size, and set against HSE06's band edges", "program": "VASP 6.6.1, with our DFT code for the band edges and the permittivity, and pydefect 0.10.1 for the correction", "known_error": "This sort of defect wasn't checked systematically, but donors' levels deeper than 0.1 eV were 0.4 eV from measured ones on average, and anion vacancies' 0.6 eV; formation energies were 0.5 eV off for Schottky and Frenkel pairs, nearly all in halides, and a like calculation of neutral oxygen vacancies was 0.8 eV off."}, "notes": ["Charges from +2 to 0 were calculated, in a supercell of 48 atoms whose images lie 10.1 Å apart. There, at one mean-value k-point, away from Γ, VASP relaxed eight defect structures with PBEsol, and then, with r²SCAN, the best at each charge that the defect held. A relaxation stops, often at its first step in the second functional, once it is predicted to gain under 4 meV more in the first or 8 meV in the second, and that gain is counted. One that runs out of steps may have up to 50 meV left. The size correction (after Kumagai and Oba) uses a static permittivity of 10.5 to 11.2 by axis, from our DFT code's perturbation theory with r²SCAN. That functional gives this crystal a direct gap of only 0.33 eV, so the permittivity is a rough one, from a coarse k-mesh that avoids the points of high symmetry.", "The remaining notes are on the crystal's structure and ground state.", "r²SCAN puts Cu's and Ag's filled d levels too high, so such a compound's gap is typically 0.6 to 1.1 eV too narrow, and can close."], "caution": "Some of these results are doubtful; see the notes after them.", "values": {"host_band_gap_eV": 1.16, "stable_charges": [2, 1, 0], "further_charges_may_be_stable": true, "transition_levels": [{"charges": "+2/+1", "above_valence_band_eV": 0.54, "below_conduction_band_eV": 0.62}, {"charges": "+1/0", "above_valence_band_eV": 0.8, "below_conduction_band_eV": 0.36}], "formation_energy_with_fermi_level_at_valence_band_top_eV": {"+2": 0.06, "+1": 0.6, "0": 1.4}, "formation_energy_with_fermi_level_in_mid_gap_eV": 1.18, "growth_for_these_energies": {"favours_the_defect": "most", "chemical_potentials_from_elements_at_0_K_eV": {"Sn": -0.14, "Zn": -1.13}, "in_equilibrium_with": ["the phases into which the crystal would decompose, in its place", "solid SnS from the Materials Project", "solid Cu₃SnS₄ from Alexandria"]}, "unpaired_electrons": {"+2": 0, "+1": 1, "0": 0}, "capture_of_a_carrier": {"charge_before": 2, "captures": "electron", "zero_phonon_line_eV": 0.62, "relaxation_energy_eV": 0.42, "mean_phonon_energy_meV": 28, "huang_rhys_factor": 14.8, "classical_barrier_to_nonradiative_capture_eV": 0.02, "emission_peak_if_radiative_eV": null, "emission_width_at_300_K_eV": null}}, "structure": {"cell": {"a": 5.404, "c": 10.855}, "sites": [["Cu", "4d", 0, 0.5, 0.25], ["Zn", "2a", 0, 0, 0], ["Sn", "2b", 0, 0, 0.5], ["S", "8i", 0.2424, 0.2424, 0.1328]], "relaxed_in": "r²SCAN", "starting_structure": "a calculated one from the Materials Project"}, "ground_state": {"method": "r²SCAN", "program": "our DFT code", "energy_above_hull_meV_per_atom": 5, "magnetic_order": "none"}, "notes_on_the_results": {"notes": ["Aligned by the mean electrostatic potential, HSE06's valence-band top lies 0.68 eV below r²SCAN's, and its conduction-band bottom 0.12 eV above r²SCAN's, whose gap is 0.35 eV with the supercell's settings. These values leave out spin–orbit coupling, which hardly changes the ground state's gap. Unless it is said below, a deep level stays put while those edges move, so its depth changes by that edge's shift.", "At a charge of +2, it has 4 S at 2.45 Å, where Zn had 4 S at 2.35 Å. At a charge of +1, with one unpaired electron and 75% of the atoms' spin on one Sn and four S, it has 4 S at 2.60 Å, where Zn had 4 S at 2.35 Å. At a charge of 0, it has 4 S at 2.69 to 2.77 Å, where Zn had 4 S at 2.35 Å, and lies 0.3 Å off the site.", "These energies put the crystal 5 meV per atom above its competing phases of other formulas, which is within the functional's error, so it is taken as level with them, which narrows the chemical potentials' range or fixes them.", "At a charge of +2 the defect can capture an electron from the conduction-band bottom, which frees 0.62 eV. The atoms then move, by 2.2 amu^½ Å in mass-weighted distance, and give 0.42 eV to phonons, so the emission peaks at 0.20 eV. Of that relaxation, 0.06 eV is the correction for the cell's size, mostly for the ions' polarisation beyond it. The motion and its forces are only those within the cell. By the forces that set off that motion, the phonons' mean energy is 28 meV, and so the Huang–Rhys factor is 15. That makes the band 0.26 eV wide at half its height in the cold, and 0.36 eV at 300 K. The two states' parabolas cross 0.02 eV up, which is the classical barrier to capture without light. Any error in HSE06's gap passes into these energies. Stiff modes rule the phonons' mean energy, so the Huang–Rhys factor is a lower bound. By these energies so much of what the capture frees goes to phonons that it would hardly give light, so its peak and width are only for information. In our tests in GaN, this method's emission peaks were 0.15 to 0.9 eV too low.", "No run was made at a negative charge, since the search stops where PBEsol shows no level of the defect's own for more electrons, so such a state isn't ruled out. Not every starting structure settled in the search for a distortion that traps an electron at a charge of +2, so a lower state at a charge of +1 may have been missed.", "These further numbers aren't settled. At a charge of +1 the search for a trapped electron found one that is bound by 0.75 eV, but only 20% of it lies on its leading atom. The distortion that traps the electron costs 0.33 eV, so that its light would peak at 0.08 eV.", "The level (+2/+1) lies inside r²SCAN's own valence band, and would leave the gap if it moved with that edge to HSE06's. Only the nearest neighbours are listed, so longer bonds may be left out.", "Another form of this crystal is 3 meV per atom lower, so this one may be unstable to a distortion that this supercell can't hold."]}, "run_times": {"this_property": ["Our DFT code, HSE06 single point with band energies (8 atoms, 5×5×5 k-mesh, bands at 1 k-point): 46 s on 16 vCPUs (AMD EPYC).", "Our DFT code, r²SCAN single point with band energies (8 atoms, 147 k-points, bands at 4 k-points): 7 s on 4 vCPUs (AMD EPYC).", "Our DFT code, r²SCAN DFPT permittivity and Born charges with their ground state (8 atoms, 75 k-points): 5.6 min on 4 vCPUs (AMD EPYC).", "Our DFT code, r²SCAN DFPT Γ-point phonons with their ground state (8 atoms, 75 k-points): 5.6 min on 16 vCPUs (AMD EPYC).", "pydefect, finite-size charge corrections, 11 runs: 2 to 3 s each on 4 vCPUs (AMD EPYC), summing to 25 s.", "Its runs, timed or not, include those on the perfect crystal, and any on an element, but not those behind its hull of competing phases."]}}